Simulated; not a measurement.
{"formula": "La3Ga4Al4", "space_group": "Immm", "property": "Bader charges", "method": {"name": "r²SCAN, with Bader's analysis of the density", "program": "our DFT code", "known_error": "In our tests on over 100 crystals, our DFT code's and VASP's mean charges of an element differed by 0.01 e in the median, and by about 0.3 e at most, in perchlorates, where our DFT code's match a calculation with all the electrons."}, "notes": ["Sites are numbered by element in the order of the structure's list, and are given only where an element's atoms differ by 0.05 e or more.", "A Bader charge is not an oxidation state: in a salt it's usually smaller, and in an alloy it also counts how the atoms share the space.", "Our own script averages the atoms' charges, and gives any maximum of the density on a bond between two like atoms of a non-metal or metalloid to those atoms.", "Electrons between the atoms, as in an electride, count as an atom's unless the density has a maximum there."], "structure": {"cell": {"a": 4.398, "b": 4.344, "c": 25.846}, "sites": [["La", "2a", 0, 0, 0], ["La", "4j", 0.5, 0, 0.3537], ["Ga", "4i", 0, 0, 0.4519], ["Ga", "4j", 0.5, 0, 0.1925], ["Al", "4i", 0, 0, 0.2497], ["Al", "4j", 0.5, 0, 0.0951]], "relaxed_in": "r²SCAN", "starting_structure": "a calculated one from the Alexandria database"}, "values": {"mean_charges_e": {"La": 1.38, "Ga": -1.78, "Al": 0.74}, "charges_of_unlike_sites_e": {"Ga1": -1.59, "Ga2": -1.96, "Al1": 0.86, "Al2": 0.62}, "mean_basin_volumes_Å3": {"La": 24.0, "Ga": 28.4, "Al": 15.3}}, "ground_state": {"method": "r²SCAN", "program": "our DFT code", "energy_above_hull_meV_per_atom": 0, "magnetic_order": "none"}, "run_times": {"this_property": ["Our DFT code, r²SCAN single point with Bader charges (11 atoms, 400 k-points): 12 s on 16 vCPUs (AMD EPYC)."]}}